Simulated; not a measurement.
{"formula": "MnZn6Ga", "space_group": "Amm2", "property": "magnetic ground state among collinear orders", "method": {"name": "r²SCAN", "program": "dft", "known_error": "On metals of V to Ni other than oxides and halides in our tests, it told rightly whether a magnet has a net moment or is an antiferromagnet in 82 of 96, made strong magnets' net moments 14% too large on average, and gave moments to 13 of 22 that have no magnetic order. Its competing phases and elements may have used any of our builds. Put on one zero, their energies agreed within 0.13 meV per atom in nine of ten, but about one magnetic run in fifty ended in another state."}, "notes": ["The moments are spins alone, and a site's is that within a sphere whose radius is about 0.4 of its atom's shortest bond.", "Plain r²SCAN's moments in the antiferromagnetic metals that we tested were about right where the measured ones are large, but 1 to 2 μB too high where those are about 2 μB or less. Plain r²SCAN also gives moments, small or large, to many metals that have no magnetic order."], "caution": "Some of these results are doubtful; see the notes after them.", "structure": {"cell": {"a": 3.856, "b": 7.7, "c": 7.798}, "sites": [["Mn", "2a", 0, 0, 0], ["Zn", "2a", 0, 0, 0.4952], ["Zn", "2b", 0.5, 0, 0.2456], ["Zn", "4d", 0, 0.2462, 0.2512], ["Zn", "4e", 0.5, 0.248, 0.5048], ["Ga", "2b", 0.5, 0, 0.7611]], "relaxed_in": "r²SCAN", "starting_structure": "a calculated one from the Alexandria database"}, "values": {"magnetic_order": "antiferromagnetic", "kind_of_order_is_decided_in_this_method": true, "net_moment_μB_per_formula_unit": 0.0, "site_moments_μB": {"Mn": [3.64, -3.64]}, "list_of_orders": [{"order": "the ground state's order (spins opposed in all of the Mn–Mn pairs at 3.88 Å and half at 5.45 Å)", "energy_meV_per_magnetic_atom": -23}, {"order": "spins opposed in none of the Mn–Mn pairs at 3.88 Å and half at 5.45 Å", "energy_meV_per_magnetic_atom": -20}, {"order": "parallel spins", "energy_meV_per_magnetic_atom": 0}, {"order": "spins opposed in all of the Mn–Mn pairs at 3.88 Å and all at 5.45 Å", "energy_meV_per_magnetic_atom": 30}]}, "ground_state": {"method": "r²SCAN", "program": "dft", "energy_above_hull_meV_per_atom": 57}, "notes_on_the_results": {"notes": ["By their coarse meshes of k-points, the list's energies can be several meV off.", "Spins are opposed in all of the Mn–Mn pairs at 3.86 Å and in half at 5.48 Å. The spins form alternating (111) layers, 3.2 Å apart.", "This is the lowest state found from six collinear starts. The list's distances and energies, per Mn, are from rougher runs with fewer k-points, on the structure relaxed from parallel spins. With the two compared states relaxed and with the full k-points, this state lies 45 meV per Mn below parallel spins. The list leaves out further states, from +35 up.", "In its magnetic order, a distortion strains the crystal by up to 2.7% and shifts atoms by up to 0.02 Å, which is averaged out in the structure that is given."]}}